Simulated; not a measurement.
{"formula": "TlCuNpSe3", "space_group": "Cmcm", "property": "effective masses", "method": {"name": "r²SCAN+rVV10 without spin–orbit coupling or phonons, as the bare bands' conductivity masses, averaged over each edge's carriers at 300 K", "program": "The DFT code and BoltzTraP2 26.3.1", "known_error": "We have no test on magnets or on bands as narrow as its electrons', whose masses depend strongly on the functional, and whose real carriers often hop as small polarons."}, "notes": ["A carrier's mass is the harmonic mean over directions.", "The distance to the next band is the least at one k-point, among the states within 0.1 eV of the edge.", "The masses are averaged over magnetic domains.", "The moments are held in their order, which a real crystal may have lost at 300 K. Another order, even of nearly the same energy, can halve or double a heavy mass.", "In reality an actinide's 5f bands are much changed by spin–orbit coupling and by correlation, which are left out, so the figures for any edge that is made of them are only a rough guide.", "The remaining notes are on the crystal's structure and ground state.", "A partly filled 5f shell has several states in r²SCAN, and a calculation can end in one that is up to 0.1 eV per atom above the lowest, with another gap and another ranking of the magnetic orders.", "The ground state's moments on neptunium are the spins alone, without the orbital moments that spin–orbit coupling brings. The real moments on neptunium, and their order, may be quite different, or they may vanish.", "r²SCAN puts the filled 5f levels of neptunium too high and the empty ones too low, so the real gap may be much wider than r²SCAN's.", "r²SCAN+rVV10 can choose the wrong magnetic order, or give one to a crystal that really has none."], "caution": "Some of these results are doubtful; see the notes after them.", "structure": {"cell": {"a": 4.074, "b": 14.24, "c": 10.623}, "sites": [["Tl", "4c", 0, 0.2522, 0.25], ["Cu", "4c", 0, 0.5357, 0.25], ["Np", "4a", 0, 0, 0], ["Se", "4c", 0, 0.9354, 0.25], ["Se", "8f", 0, 0.3693, 0.5611]], "relaxed_in": "r²SCAN+rVV10", "starting_structure": "a calculated one from the Alexandria database"}, "values": {"electron_mass_mₑ": 3.2, "electron_masses_by_direction_mₑ": {"along c": 2.3, "along a": 3.0, "along b": 5.5}, "electron_density_of_states_mass_mₑ": 4.5, "effective_density_of_conduction_states_at_300_K_per_cm3": 2.4e+20, "distance_to_the_next_conduction_band_of_its_spin_eV": 0.0, "hole_mass_mₑ": 1.1, "hole_masses_by_direction_mₑ": {"along b": 0.78, "along a": 0.99, "along c": 2.5}, "hole_density_of_states_mass_mₑ": 1.0, "effective_density_of_valence_states_at_300_K_per_cm3": 2.6e+19, "distance_to_the_next_valence_band_of_its_spin_eV": 0.04}, "ground_state": {"method": "r²SCAN+rVV10", "program": "dft", "energy_above_hull_meV_per_atom": 0, "magnetic_order": "antiferromagnetic"}, "notes_on_the_results": {"notes": ["The gap of these bands, 0.78 eV, is well under HSE06's, 1.42, so their edges may be other states than the real ones, or have other shapes.", "The magnetic cell is twice as large as the crystal's primitive cell. That folds the bands, so the next band can be the same one, brought from another wavevector.", "A check of the slopes at some points suggests that the interpolation makes the holes about 8% too heavy.", "The remaining notes are on the crystal's structure and ground state.", "The ground state's band edges weren't searched for again with spin–orbit coupling, so its gap with that may be too wide."]}, "run_times": {"this_property": ["r²SCAN+rVV10 single point with band energies, 8 runs (24 atoms, 72 k-points, spin-polarised): from 4.2 min (bands at 160 k-points) to 11 min (bands at 255 k-points) on 16 vCPUs, summing to 70 min.", "BoltzTraP2, band interpolation and Boltzmann transport (24 atoms, 28 bands, 521 irreducible k-points): 22 s on 4 vCPUs (AMD EPYC).", "Together these used 19 vCPU-hours."]}}